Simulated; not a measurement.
{"formula": "Y4SeS2", "space_group": "R-3m", "property": "band gap", "method": {"name": "HSE06, without phonons or spin–orbit coupling", "program": "dft", "known_error": "In our tests HSE06 closed several narrow gaps, of up to 0.3 eV, and an optical one of 0.75 eV. A zero can also be false where the real crystal has a lower symmetry."}, "notes": ["The calculation keeps the crystal's symmetry, so it could miss a gap that needs orbitals or charges to order, or atoms to pair."], "values": {"band_gap_eV": 0.0}, "structure": {"cell": {"a": 3.909, "c": 38.428}, "sites": [["Y", "6c", 0, 0, 0.1285], ["Y", "6c", 0, 0, 0.2853], ["Se", "3a", 0, 0, 0], ["S", "6c", 0, 0, 0.4204]], "relaxed_in": "r²SCAN", "starting_structure": "a calculated one from the Alexandria database"}, "ground_state": {"method": "r²SCAN", "program": "dft", "energy_above_hull_meV_per_atom": 0, "band_gap_eV": 0.0, "magnetic_order": "none"}, "run_times": {"this_property": ["HSE06 single point with band energies (7 atoms, 98 k-points, bands at 8 k-points): 25 s on 16 vCPUs (AMD EPYC)."]}}